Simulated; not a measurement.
{"formula": "Sr2CaP2", "space_group": "Ibam", "property": "point defect", "of": {"defect": "Sr vacancy"}, "method": {"name": "r²SCAN+rVV10 supercell at one k-point, searched from several starting structures in PBEsol, corrected for its size, and set against HSE06's band edges", "program": "VASP 6.6.1, with our DFT code for the band edges and the permittivity, and pydefect 0.10.1 for the correction"}, "notes": ["Charges from +4 to −2 were calculated, in a supercell of 50 atoms whose images lie 11.9 Å apart. There, at one mean-value k-point, away from Γ, VASP relaxed 24 defect structures with PBEsol, and then, with r²SCAN+rVV10, the best at each charge that the defect held. A relaxation stops, often at its first step in the second functional, once it is predicted to gain under 4 meV more in the first or 8 meV in the second, and that gain is counted. One that runs out of steps may have up to 50 meV left. The size correction (after Kumagai and Oba) uses a static permittivity of 11 to 43 by axis.", "The remaining notes are on the crystal's structure and ground state.", "The gap in r²SCAN+rVV10 is typically 20 to 30% too narrow, by our tests."], "caution": "Some of these results are doubtful; see the notes after them.", "values": {"stable_charges": null, "transition_levels": null, "formation_energy_with_fermi_level_at_valence_band_top_eV": null, "formation_energy_with_fermi_level_in_mid_gap_eV": null}, "structure": {"cell": {"a": 7.665, "b": 11.888, "c": 6.544}, "sites": [["Sr", "8j", 0.1401, 0.3535, 0], ["Ca", "4a", 0, 0, 0.25], ["P", "8j", 0.2471, 0.1105, 0]], "relaxed_in": "r²SCAN+rVV10", "starting_structure": "a calculated one from the Alexandria database"}, "ground_state": {"method": "r²SCAN+rVV10", "program": "our DFT code", "energy_above_hull_meV_per_atom": 49, "magnetic_order": "none"}, "notes_on_the_results": {"notes": ["The band edges are HSE06's, by our DFT code, 2.0 eV apart. Aligned by the mean electrostatic potential, HSE06's valence-band top lies 0.29 eV below r²SCAN+rVV10's, and its conduction-band bottom 0.13 eV above r²SCAN+rVV10's, whose gap is 1.54 eV with the supercell's settings. Unless it is said below, a deep level stays put while those edges move, so its depth changes by that edge's shift.", "The defect's levels aren't settled, since at a charge of 0 the whole cell rearranged. Started from the same rearrangement, the perfect supercell gains nothing that matters in PBEsol, so the rearrangement is the defect's own, and reaches too far for this cell.", "The study goes on without counting those runs of the defect, so none of the numbers below is settled. As the Fermi level rises through the gap, the defect's charge goes from +3 to 0, then −1, then −2. (+3/0) isn't settled: at a charge of +2, a further electron may well be held like the one before it, but this method can't show by how much. The charge of 0 may not be stable at all, since the state at a charge of +1 may lie lower. (0/−1) isn't settled: it comes out 0.20 eV above the valence-band top and 1.77 eV below the conduction-band bottom, but would move towards the trapped hole's level by as much as that one is too deep. The crossing (0/−2) doesn't depend on that, and lies 0.32 eV above the valence-band top. (−1/−2) lies 0.45 eV above the valence-band top and 1.52 eV below the conduction-band bottom: its hole traps itself on a pair of P that were 4.10 Å apart. That comes from the closed shell's own orbital, counted from the band edge, which avoids the self-interaction that spreads such a carrier. This level moves with that edge, so HSE06's shift is no part of its depth.", "At a charge of −2, its 5 nearest P (at first 3.00 to 3.41 Å away) move by up to 0.3 Å outwards, and its 2 nearest Ca (at first 3.65 Å away) move about 0.3 Å inwards. At a charge of 0, one P atom nearby moves 2.3 Å, and then has 1 P at 2.29 Å. At a charge of +3, with one unpaired electron and 52% of the atoms' spin on two Ca and one Sr, one P atom nearby moves 3.2 Å, into the empty site, and then has 3 P at 2.24 to 2.33 Å. At a charge of −1 the defect has the trapped hole. It is shared by two P, which close from 4.10 to 3.79 Å and hold 40% and 24% of its orbital.", "Formation energy, not settled: 2.23 eV with the Fermi level in mid-gap (3.24 eV at the valence-band top and 0.27 eV at the conduction-band bottom), under the conditions of growth that favour the defect most, with a chemical potential, counted from the element at 0 K, of −0.99 eV for Sr, in equilibrium with solid Sr₃P₂ from the Materials Project and solid Sr₅P₄ (structure by analogy). Under the conditions that favour it least, it costs 0.59 eV more. These energies put the crystal 49 meV per atom above its competing phases of other formulas, so it is taken as level with them, which narrows the chemical potentials' range or fixes them.", "At a charge of −1 the defect can capture an electron from the conduction-band bottom, which frees 1.52 eV. Its luminescence isn't settled, since its levels aren't, so these numbers are only for information. The atoms then move, by 4.5 amu^½ Å in mass-weighted distance, and give 0.41 eV to phonons, so the emission peaks at 1.11 eV. Of that relaxation, 0.15 eV is the correction for the cell's size, mostly for the ions' polarisation beyond it. The motion and its forces are only those within the cell. By the forces that set off that motion, the phonons' mean energy is 23 meV, and so the Huang–Rhys factor is 18. That makes the band 0.23 eV wide at half its height in the cold, and 0.35 eV at 300 K. The two states' parabolas cross 0.76 eV up, which is the classical barrier to capture without light. Any error in HSE06's gap passes into these energies.", "At a charge of +2 and 0 at least one starting structure didn't settle, or rearranged the whole cell, and is left out. At a charge of 0 or above, the vacancy's holes can bond the anions around it in many ways. So further starting structures brought those anions together, or moved one towards the empty site. The most promising new structures, if any, were also relaxed in r²SCAN+rVV10, and count where it finds them clearly lower. A still lower one isn't ruled out.", "These further numbers aren't settled. States at a charge of +2 and +1 aren't counted, since this method can't put a further, loosely held hole on the same footing as the trapped first one. Another state at a charge of 0 isn't counted, since the whole cell rearranged. If they are counted, then by r²SCAN+rVV10's own states, at +4, +3, +2, +1, 0, −1 and −2, without the trapped one, (+3/+2) lies 0.09 eV inside the valence band, the metastable (+2/+1) lies 0.29 eV above the valence-band top and (0/−2) lies 0.78 eV above the valence-band top.", "At a charge of +3 it has in effect become P on Sr's site beside a vacancy of P. No barrier to that change was calculated, so a plain vacancy may persist, with other levels. Only the nearest neighbours are listed, so longer bonds may be left out."], "on_the_method": {"known_error": "This sort of defect wasn't checked systematically, but donors' levels deeper than 0.1 eV were 0.4 eV from measured ones on average, and anion vacancies' 0.6 eV; formation energies were 0.5 eV off for Schottky and Frenkel pairs, nearly all in halides, and a like calculation of neutral oxygen vacancies was 0.8 eV off."}}, "run_times": {"this_property": ["Our DFT code, r²SCAN single point, 2 runs (10 atoms): 6 s (32 k-points) and 10 s (144 k-points) on 4 vCPUs (AMD EPYC).", "Our DFT code, r²SCAN single point with band energies, 3 runs (10 atoms): from 7 s (32 k-points, bands at 4 k-points) to 14 s (32 k-points, bands at 63 k-points) on 4 vCPUs, summing to 33 s.", "Our DFT code, HSE06 single point with band energies (10 atoms, 32 k-points, bands at 1 k-point): 48 s on 16 vCPUs (Intel Xeon).", "Our DFT code, r²SCAN DFPT Γ-point phonons, permittivity and Born charges with their ground state (10 atoms, 48 k-points, further k-points of its own for the field's response): 56 s on 16 vCPUs (AMD EPYC).", "Our DFT code, r²SCAN DFPT Γ-point phonons with their ground state (10 atoms, 240 k-points): 97 s on 16 vCPUs (Intel Xeon).", "pydefect, finite-size charge corrections, 31 runs: 2 to 5 s each on 4 vCPUs, summing to 84 s.", "Its runs, timed or not, include those on the perfect crystal, and any on an element, but not those behind its hull of competing phases."]}}